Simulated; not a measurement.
{"formula": "MgCdTe2", "space_group": "P3m1", "property": "point defect", "of": {"defect": "Li on Cd's site"}, "method": {"name": "r²SCAN+rVV10 supercell at one k-point, searched from several starting structures in PBEsol, corrected for its size, and set against HSE06's band edges", "program": "VASP 6.6.1, with our DFT code for the band edges and the permittivity, and pydefect 0.10.1 for the correction", "known_error": "Twenty-four acceptors' levels were 0.26 eV from measured ones on average, and mostly too deep, and localised holes were up to 0.8 eV too deep; formation energies were 0.5 eV off for Schottky and Frenkel pairs, nearly all in halides, and a like calculation of neutral oxygen vacancies was 0.8 eV off."}, "notes": ["Charges from +1 to −1 were calculated, in a supercell of 48 atoms whose images lie 11.8 Å apart. There, at one mean-value k-point, away from Γ, VASP relaxed ten defect structures with PBEsol, and then, with r²SCAN+rVV10, the best at each charge that the defect held. A relaxation stops, often at its first step in the second functional, once it is predicted to gain under 4 meV more in the first or 8 meV in the second, and that gain is counted. One that runs out of steps may have up to 50 meV left. The size correction (after Kumagai and Oba) uses a static permittivity of 8.5 to 8.7 by axis.", "Only the nearest neighbours are listed, so longer bonds may be left out.", "The remaining notes are on the crystal's structure and ground state.", "The gap in r²SCAN+rVV10 is typically 20 to 30% too narrow, by our tests.", "With spin–orbit coupling a gap in r²SCAN+rVV10 is usually too narrow, so it needn't be nearer the real one than the gap without."], "caution": "Some of these results are doubtful; see the notes after them.", "structure": {"cell": {"a": 4.584, "c": 7.483}, "sites": [["Mg", "1a", 0, 0, 0], ["Cd", "1b", "1/3", "2/3", 0.4951], ["Te", "1a", 0, 0, 0.6266], ["Te", "1b", "1/3", "2/3", 0.1175]], "relaxed_in": "r²SCAN+rVV10", "starting_structure": "a calculated one from the Alexandria database"}, "values": {"host_band_gap_eV": 2.22, "stable_charges": [0, -1], "further_charges_may_be_stable": true, "transition_levels": [{"charges": "0/-1", "above_valence_band_eV": 0.23, "below_conduction_band_eV": 1.99}], "formation_energy_with_fermi_level_at_valence_band_top_eV": {"+1": 1.1, "0": 1.07, "-1": 1.3}, "formation_energy_with_fermi_level_in_mid_gap_eV": 0.19, "growth_for_these_energies": {"favours_the_defect": "most", "chemical_potentials_from_elements_at_0_K_eV": {"Li": -1.72, "Cd": -0.94}, "in_equilibrium_with": ["solid CdTe from the Materials Project", "solid MgTe from the Materials Project", "solid Li₂Te from the Materials Project", "solid MgTe₂ from the Materials Project"]}, "unpaired_electrons": {"0": 1, "-1": 0}, "capture_of_a_carrier": {"charge_before": 0, "captures": "electron", "zero_phonon_line_eV": 1.99, "relaxation_energy_eV": 0.37, "mean_phonon_energy_meV": 25, "huang_rhys_factor": 14.7, "classical_barrier_to_nonradiative_capture_eV": 1.76, "emission_peak_if_radiative_eV": 1.62, "emission_width_at_300_K_eV": 0.34}}, "ground_state": {"method": "r²SCAN+rVV10", "program": "our DFT code", "energy_above_hull_meV_per_atom": 4, "magnetic_order": "none"}, "notes_on_the_results": {"notes": ["Aligned by the mean electrostatic potential, HSE06's valence-band top lies 0.24 eV below r²SCAN+rVV10's, and its conduction-band bottom 0.14 eV above r²SCAN+rVV10's, whose gap is 1.84 eV with the supercell's settings. These values leave out spin–orbit coupling, which narrows the ground state's gap by 0.25 eV. Unless it is said below, a deep level stays put while those edges move, so its depth changes by that edge's shift.", "At the level (0/−1) the hole is localised on a single Te (one with 1 Li and 3 Mg neighbours), though it is at the point of spreading. Its energy is taken from the orbital that it empties, in the distorted cell with that orbital filled, since r²SCAN would spread it out, and moves with the valence-band top from r²SCAN to HSE06. It isn't known whether the defect can turn positive, since no starting structure put a second hole into the first one's distortion.", "At a charge of −1, it has 4 Te at 2.74 Å, where Cd had 4 Te at 2.82 Å. At a charge of 0 the defect has the localised hole. 53% of its orbital is on one Te, with 7% on another Te, 4.3 Å away. The first Te's bond to Li, of 2.74 Å, lengthens by 0.43 Å, and its 3 bonds to Mg, of 2.75 Å, lengthen by 0.08 Å. The Te moves 0.32 Å relative to those neighbours.", "At a charge of +1 it or the atoms near it can rearrange, but the best such structure that was found misses being stable by 0.03 eV where it comes nearest: it has 4 Te at 2.62 to 2.79 Å, where Cd had 4 Te at 2.82 Å, and lies 0.6 Å off the site, and 2 Te atoms have moved 0.9 Å off their sites, and two Te have formed a bond of 2.84 Å.", "These energies put the crystal 4 meV per atom above its competing phases of other formulas, which is within the functional's error, so it is taken as level with them, which narrows the chemical potentials' range or fixes them.", "At a charge of 0 the defect can capture an electron from the conduction-band bottom, which frees 1.99 eV. The atoms then move, by 4.1 amu^½ Å in mass-weighted distance, and give 0.37 eV to phonons, so the emission peaks at 1.62 eV. Of that relaxation, 0.07 eV is the correction for the cell's size, mostly for the ions' polarisation beyond it. The motion and its forces are only those within the cell. By the forces that set off that motion, the phonons' mean energy is 25 meV, and so the Huang–Rhys factor is 15. That makes the band 0.23 eV wide at half its height in the cold, and 0.34 eV at 300 K. The two states' parabolas cross 1.8 eV up, which is the classical barrier to capture without light. Any error in HSE06's gap passes into these energies. Stiff modes rule the phonons' mean energy, so the Huang–Rhys factor is a lower bound. In our tests in GaN, this method's emission peaks were 0.15 to 0.9 eV too low.", "With the Fermi level less than 0.92 eV below the conduction-band bottom its energy is below zero, so it would form until it had pushed the Fermi level back.", "Another form of this crystal is 1 meV per atom lower, so this one may be unstable to a distortion that this supercell can't hold."]}, "run_times": {"this_property": ["Our DFT code, r²SCAN single point, 2 runs (4 atoms): 5 s (75 k-points) and 7 s (320 k-points) on 4 vCPUs (AMD EPYC).", "Our DFT code, r²SCAN single point with band energies, 3 runs (4 atoms): from 5 s (75 k-points, bands at 7 k-points) to 9 s (75 k-points, bands at 68 k-points) on 4 vCPUs (AMD EPYC), summing to 22 s.", "Our DFT code, HSE06 single point with band energies (4 atoms, 75 k-points, bands at 1 k-point): 17 s on 16 vCPUs (AMD EPYC).", "Our DFT code, r²SCAN DFPT Γ-point phonons, permittivity and Born charges with their ground state (4 atoms, 144 k-points, further k-points of its own for the field's response): 69 s on 4 vCPUs (AMD EPYC).", "pydefect, finite-size charge corrections, 15 runs: 2 to 3 s each on 4 vCPUs, summing to 35 s.", "Its runs, timed or not, include those on the perfect crystal, and any on an element, but not those behind its hull of competing phases."]}}